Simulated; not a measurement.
{"formula": "Sr6Sb2PS", "space_group": "P2_1/c", "property": "Mössbauer parameters", "of": {"nucleus": "121Sb"}, "method": {"name": "r²SCAN+rVV10", "program": "dft", "known_error": "In our tests its isomer shifts missed 16 measured ones by 0.5 mm/s on average, and its quadrupole couplings missed 83 measured ones of various elements, three of them Sb's, by 10% in the median."}, "notes": ["The parameters are for atoms at rest. Velocities are for the γ ray of 37.13 keV. The coupling is eQVzz, for the ground level's tabulated quadrupole moment Q of −543 mb (Stone, IAEA, INDC(NDS)-0833, 2021).", "The hyperfine field rests on the calculated magnetic order, leaves out its orbital and dipolar parts, and isn't given as a value. At Sb in Pd₂MnSb it was 15% too large (Phys. Rev. C 13, OSTI 7362589).", "The isomer shift is against InSb, from the density at the nucleus by a straight line that is fitted to the measured shifts of 16 sites. In our tests that line put InSb itself at +0.47 mm/s, and not at zero. How well it ranks similar crystals hasn't been tested.", "Spin–orbit coupling is left out, which can move the gradients at and beside Sb. In our tests it moved some heavy elements' by next to nothing, and Bi's in Bi₂Se₃ by over half.", "The gradients are those of the magnetic state, whose order, uneven filling of the orbitals or slight distortion can give a site a gradient or an asymmetry that the structure's symmetry forbids."], "caution": "The crystal's structure or ground state is in some doubt; see the notes after the results.", "structure": {"cell": {"a": 7.524, "b": 8.509, "c": 13.288, "beta": 124.31}, "sites": [["Sr", "4e", 0.124, 0.0458, 0.2496], ["Sr", "4e", 0.2385, 0.6933, 0.0603], ["Sr", "4e", 0.382, 0.1871, 0.0617], ["Sb", "4e", 0.2889, 0.0943, 0.7479], ["P", "2a", 0, 0, 0], ["S", "2d", 0.5, 0, 0.5]], "relaxed_in": "r²SCAN+rVV10", "starting_structure": "a calculated one from the Alexandria database"}, "values": {"sites": {"Sb": {"isomer_shift_mm_per_s": 1.21, "quadrupole_coupling_mm_per_s": 2.88, "Vzz_1e21_V_per_m2": -6.56, "asymmetry": 0.55, "Vzz_axis": "towards a neighbouring Sr", "contact_hyperfine_field_T": null}}}, "ground_state": {"method": "r²SCAN+rVV10", "program": "dft", "energy_above_hull_meV_per_atom": 94, "magnetic_order": "ferromagnetic", "kind_of_order_is_decided_in_this_method": false}, "notes_on_the_results": {"notes": ["At Sb the calculation gives a contact hyperfine field of +8.6 T, counted as positive along the crystal's net spin moment.", "By Löwdin's projections, Sb's valence shell holds 1.49 s and 4.02 p electrons, of which the p orbital along the axis of Vzz holds 1.36 electrons, and the two across it 1.33 each on average. These counts move charge from anions to cations, so they compare only between sites with like neighbours, and to about 0.03 electron. In our tests an imbalance of under 0.2 electron followed the gradient poorly. In a few test crystals an s electron was worth about −19 mm/s of shift, and a p electron +1.", "The remaining notes are on the crystal's structure and ground state.", "DFT often gives a metal weak moments that the real one lacks, so this one's may not be real."]}, "run_times": {"this_property": ["r²SCAN+rVV10 single point with electric field gradients, 2 runs (20 atoms, spin-polarised): 1.9 min (140 k-points) and 2.1 min (294 k-points) on 16 vCPUs (Intel Xeon).", "r²SCAN+rVV10 single point (20 atoms, 140 k-points, spin-polarised): 1.9 min on 16 vCPUs (Intel Xeon).", "Together these used 95 vCPU-minutes."]}}